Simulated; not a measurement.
{"formula": "Hf3Fe2Zn3", "space_group": "P-62m", "property": "relaxed structure and formation energy", "method": {"name": "r²SCAN", "program": "dft", "known_error": "On magnetic metals in our tests, it missed measured formation enthalpies by 0.08 eV per atom and volumes by 2% on average. Its competing phases and elements may have used any of our builds. Put on one zero, their energies agreed within 0.13 meV per atom in nine of ten, but about one magnetic run in fifty ended in another state."}, "notes": ["A learned potential took the relaxation's first steps, and DFT finished it. No distortion of lower symmetry was looked for, except any that an order of spins or orbitals brings, so the crystal may be unstable against one.", "The values with spin–orbit coupling rest on a further run, with no atom moved and the spins started along c. All the others leave it out.", "The hull is built from a list of measured and predicted phases of these elements, in the same method. Most of those were relaxed by a learned potential and then loosely by DFT, which in a few left the potential's cell as it was.", "In our tests the cohesive energies of 22 transition metals missed by 0.4 eV per atom on average, and a compound carries its elements' errors in proportion.", "The states at the Fermi level are averaged over about 0.1 eV.", "The formation energy is relative to hcp Hf, ferromagnetic bcc Fe and hcp Zn.", "Our list of phases has no other structure of this formula, so none was compared.", "r²SCAN puts the magnetic metals Cr, Fe and Co too low in energy beside many of their compounds, so one that has been made can seem unstable, most of all where that element is among its competing phases. In our tests, the formation energies of CoSb, Co₂P, Zr₂Co, HfCo₂, FeGe, FeSi and Cr₃Si lay about 0.1 to 0.2 eV per atom above measured ones, but those of Pt's alloys with Cr or Fe (CrPt₃, FePt, FePt₃ and Fe₃Pt) lay about as far below.", "r²SCAN can give a metal moments that are too large, or that the real one lacks, and can choose the wrong order."], "structure": {"cell": {"a": 6.616, "c": 3.49}, "sites": [["Hf", "3f", 0.4094, 0, 0], ["Fe", "2d", "1/3", "2/3", 0.5], ["Zn", "3g", 0.7672, 0, 0.5]], "relaxed_in": "r²SCAN", "before_relaxation": {"source": "a calculated one from the Alexandria database", "space_group": "P-62m", "cell": {"a": 6.898, "c": 3.192}, "sites": [["Hf", "3f", 0.4254, 0, 0], ["Fe", "2d", "1/3", "2/3", 0.5], ["Zn", "3g", 0.7735, 0, 0.5]]}}, "values": {"formation_energy_eV_per_atom": -0.123, "energy_above_hull_meV_per_atom": 142, "cohesive_energy_eV_per_atom": 4.23, "band_gap_eV": 0.0, "states_at_fermi_level_per_eV_per_atom": 0.54, "unenhanced_sommerfeld_coefficient_mJ_per_K2_per_mol_of_atoms": 1.28, "density_g_per_cm3": 10.58, "volume_Å3_per_atom": 16.54, "magnetic_order": "ferromagnetic", "kind_of_order_is_decided_in_this_method": true, "net_moment_μB_per_formula_unit": 3.23, "formation_energy_with_spin_orbit_eV_per_atom": -0.126, "band_gap_with_spin_orbit_eV": 0.0, "states_at_fermi_level_with_spin_orbit_per_eV_per_atom": 0.54, "dimensions_of_bonding": 3, "is_polar": false, "nearest_neighbours_Å": {"Fe–Zn": 2.6, "Hf–Fe": 2.66}, "neighbours": {"Hf": "4 Fe at 2.66 Å, 6 Zn (4 at 2.93 and 2 at 2.94 Å) and 6 Hf (4 at 3.47 and 2 at 3.49 Å)", "Fe": "3 Zn at 2.60 Å and 6 Hf at 2.66 Å", "Zn": "2 Fe at 2.60 Å, 2 Zn at 2.67 Å and 6 Hf (4 at 2.93 and 2 at 2.94 Å)"}, "shortest_distances_of_other_pairs_Å": {"Fe–Fe": 3.49}, "lowest_mixture_of_other_formulas": [{"formula": "HfFe2", "space_group": "Fd-3m", "share_of_atoms": 0.375, "formation_energy_eV_per_atom": -0.256, "structure_is_from": "the Materials Project"}, {"formula": "Hf6Zn7", "space_group": "R-3m", "share_of_atoms": 0.325, "formation_energy_eV_per_atom": -0.256, "structure_is_from": "OQMD"}, {"formula": "HfZn2", "space_group": "Fd-3m", "share_of_atoms": 0.3, "formation_energy_eV_per_atom": -0.288, "structure_is_from": "the Materials Project"}], "energy_above_that_mixture_meV_per_atom": 142}, "run_times": {"relaxation_and_ground_state": ["The learned potential PET-OMat, first guess at the structure, which DFT may not use (8 atoms): 7 s on 4 vCPUs (AMD EPYC).", "r²SCAN single point, 20 runs: from 10 s (8 atoms, 270 k-points, light settings) to 70 s (8 atoms, 896 k-points, spin-polarised) on 4 vCPUs (AMD EPYC), summing to 9.2 min.", "r²SCAN single point, 8 runs (spin-polarised): from 23 s (16 atoms, 180 k-points, light settings) to 73 s (32 atoms, 81 k-points, light settings) on 16 vCPUs, summing to 4.9 min.", "r²SCAN relaxation, 7 runs (spin-polarised): from 16 s (8 atoms, 396 k-points, 4 steps) to 88 s (16 atoms, 162 k-points, 7 steps) on 16 vCPUs (AMD EPYC), summing to 4.9 min.", "r²SCAN single point, 2 runs (8 atoms, spin-polarised, light settings): 45 s (250 k-points) and 49 s (270 k-points) on 4 vCPUs (AMD EPYC).", "r²SCAN relaxation, with its SCF unconverged (8 atoms, 432 k-points, spin-polarised, 1 step): 4.5 min on 16 vCPUs (AMD EPYC).", "r²SCAN relaxation (8 atoms, 432 k-points, spin-polarised, 9 steps): 10 min on 16 vCPUs (AMD EPYC).", "r²SCAN single point with band energies (8 atoms, 896 k-points, bands at 158 k-points, spin-polarised): 30 s on 16 vCPUs (AMD EPYC).", "r²SCAN single point with density of states (8 atoms, 225 k-points, 1,800-point k-mesh for the density of states, spin-polarised): 19 s on 16 vCPUs (AMD EPYC).", "r²SCAN+SOC single point with density of states (8 atoms, 225 k-points, 1,800-point k-mesh for the density of states): 45 s on 16 vCPUs (AMD EPYC).", "Together these used 7.7 vCPU-hours."]}}